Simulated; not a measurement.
{"formula": "HfCl4", "space_group": "P2/c", "property": "Bader charges", "method": {"name": "r²SCAN+rVV10, with Bader's analysis of the density", "program": "our DFT code", "known_error": "In our tests on over 100 crystals, our DFT code's and VASP's mean charges of an element differed by 0.01 e in the median, and by about 0.3 e at most, in perchlorates, where our DFT code's match a calculation with all the electrons."}, "notes": ["Sites are numbered by element in the order of the structure's list, and are given only where an element's atoms differ by 0.05 e or more.", "A Bader charge is not an oxidation state: in a salt it's usually smaller, and in an alloy it also counts how the atoms share the space.", "Our own script averages the atoms' charges, and gives any maximum of the density on a bond between two like atoms of a non-metal or metalloid to those atoms.", "The values leave out spin–orbit coupling.", "The remaining notes are on the crystal's structure and ground state.", "The gap of a halide in r²SCAN+rVV10 is typically 25 to 35% too narrow, by our tests."], "structure": {"cell": {"a": 6.282, "b": 7.313, "c": 6.172, "beta": 108.92}, "sites": [["Hf", "2e", 0, 0.1646, 0.25], ["Cl", "4g", 0.2292, 0.1094, 0.9966], ["Cl", "4g", 0.2557, 0.3661, 0.4829]], "relaxed_in": "r²SCAN+rVV10", "starting_structure": "a measured one from the Crystallography Open Database"}, "values": {"mean_charges_e": {"Hf": 2.46, "Cl": -0.61}, "charges_of_unlike_sites_e": {"Cl1": -0.65, "Cl2": -0.57}, "mean_basin_volumes_Å3": {"Hf": 11.7, "Cl": 30.5}}, "ground_state": {"method": "r²SCAN+rVV10", "program": "our DFT code", "energy_above_hull_meV_per_atom": 0, "magnetic_order": "none"}, "run_times": {"this_property": ["Our DFT code, r²SCAN+rVV10 single point with Bader charges (10 atoms, 144 k-points): 9 s on 16 vCPUs (AMD EPYC)."]}}